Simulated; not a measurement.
{"series": "Core levels after adsorption of compounds of B on α-quartz SiO₂(0001) with 9.7 geminal silanols per nm²", "what_changes": "the ligands", "about": "These values are gathered from the members' own records, and the series may have further members that aren't given here. A pair of members is compared in the methods that have both. The methods disagree on it if two put it in opposite orders, each by more than any stated margin, and it's otherwise too close to tell if one is within that margin. Signs are counted likewise. A percentage is null where the mean size is within the margin. Agreement between methods doesn't show that they're right.", "quantities": [{"quantity": "B 1s binding energy from the clean face's vacuum level, in eV", "methods_and_checks": ["Plane-wave PAW DFT in VASP 6.6.1, as the difference of total energies with and without a core hole, corrected on a surface for the hole's periodic images. Each functional takes the same structure, which r²SCAN+rVV10 in our DFT code relaxed, mostly from a learned potential's proposal. Each element's binding energies are tied to one measured line, so the functionals' agreement on their size shows little, and it's their changes between members that test them. The runs have a frozen core, and on our test molecules r²SCAN's 2p shifts of Al, Si, P and S were on average 6 to 7% larger than all-electron PySCF's, by up to 0.6 eV, and some metals' were off by as large a share or more. A small shift whose initial- and final-state parts nearly cancel can be off by a larger one. A member with unlike atoms of an element gives the sort that its note names. Unless the quantity names an element, that atom can be of another element from one member to the next, as the one that binds comes first. Outside metals each face has its own zero, its vacuum level, so a change of binding energy between faces includes that of their potentials, and spectra wouldn't show it as it stands. Members can differ in their site and coverage, and their own records have the known errors."], "members": [{"member": "BH3", "note": "1s of B in BH3, bonded to 3 H, and to O of the surface; its sort is unchecked against measurements", "r²SCAN": 194.67, "HSE06": 194.52, "PBEsol": 194.83}, {"member": "BF3", "note": "1s of B in BF3, bonded to 3 F, and to O of the surface; its sort is unchecked against measurements", "r²SCAN": 200.29, "HSE06": 200.21, "PBEsol": 200.13}, {"member": "BCl3", "note": "1s of B in BCl3, bonded to 3 Cl, and to O of the surface; its sort is unchecked against measurements", "r²SCAN": 198.81, "HSE06": 198.74, "PBEsol": 198.8}], "agreement": {"margin": 0.1, "all methods": {"on_each_member's_sign": {"agree": 3, "disagree": 0}, "on_each_pair's_order": {"agree": 3, "disagree": 0}}, "HSE06 against r²SCAN": {"on_each_member's_sign": {"agree": 3, "disagree": 0}, "on_each_pair's_order": {"agree": 3, "disagree": 0}, "mean_difference": -0.1, "mean_absolute_difference_as_percent_of_the_mean_size": 0.1, "mean_absolute_difference_in_changes_between_members_as_percent_of_their_mean_size": 1.4}, "PBEsol against r²SCAN": {"on_each_member's_sign": {"agree": 3, "disagree": 0}, "on_each_pair's_order": {"agree": 3, "disagree": 0}, "mean_difference": -0.00333, "mean_absolute_difference_as_percent_of_the_mean_size": 0.1, "mean_absolute_difference_in_changes_between_members_as_percent_of_their_mean_size": 5.7}}}, {"quantity": "shift of the named atom's line from the free molecule's, in eV", "methods_and_checks": ["Plane-wave PAW DFT in VASP 6.6.1, as the difference of total energies with and without a core hole, corrected on a surface for the hole's periodic images. Each functional takes the same structure, which r²SCAN+rVV10 in our DFT code relaxed, mostly from a learned potential's proposal. Each element's binding energies are tied to one measured line, so the functionals' agreement on their size shows little, and it's their changes between members that test them. The runs have a frozen core, and on our test molecules r²SCAN's 2p shifts of Al, Si, P and S were on average 6 to 7% larger than all-electron PySCF's, by up to 0.6 eV, and some metals' were off by as large a share or more. A small shift whose initial- and final-state parts nearly cancel can be off by a larger one. A member with unlike atoms of an element gives the sort that its note names. Unless the quantity names an element, that atom can be of another element from one member to the next, as the one that binds comes first. Outside metals each face has its own zero, its vacuum level, so a change of binding energy between faces includes that of their potentials, and spectra wouldn't show it as it stands. Members can differ in their site and coverage, and their own records have the known errors."], "members": [{"member": "BH3", "note": "1s of B in BH3, bonded to 3 H, and to O of the surface; counted from free BH3's B bonded to 3 H; its sort is unchecked against measurements", "r²SCAN": -3.17, "HSE06": -3.17, "PBEsol": -3.35}, {"member": "BF3", "note": "1s of B in BF3, bonded to 3 F, and to O of the surface; counted from free BF3's B bonded to 3 F; its sort is unchecked against measurements", "r²SCAN": -2.62, "HSE06": -2.65, "PBEsol": -2.61}, {"member": "BCl3", "note": "1s of B in BCl3, bonded to 3 Cl, and to O of the surface; counted from free BCl3's B bonded to 3 Cl; its sort is unchecked against measurements", "r²SCAN": -1.17, "HSE06": -1.24, "PBEsol": -1.18}], "agreement": {"margin": 0.1, "all methods": {"on_each_member's_sign": {"agree": 3, "disagree": 0}, "on_each_pair's_order": {"agree": 3, "disagree": 0}}, "HSE06 against r²SCAN": {"on_each_member's_sign": {"agree": 3, "disagree": 0}, "on_each_pair's_order": {"agree": 3, "disagree": 0}, "mean_difference": -0.0333, "mean_absolute_difference_as_percent_of_the_mean_size": 1.4, "mean_absolute_difference_in_changes_between_members_as_percent_of_their_mean_size": 3.5}, "PBEsol against r²SCAN": {"on_each_member's_sign": {"agree": 3, "disagree": 0}, "on_each_pair's_order": {"agree": 3, "disagree": 0}, "mean_difference": -0.06, "mean_absolute_difference_as_percent_of_the_mean_size": 2.9, "mean_absolute_difference_in_changes_between_members_as_percent_of_their_mean_size": 9.5}}}, {"quantity": "shift from the substrate's own line, of a surface atom that the species has changed, in eV", "methods_and_checks": ["Plane-wave PAW DFT in VASP 6.6.1, as the difference of total energies with and without a core hole, corrected on a surface for the hole's periodic images. Each functional takes the same structure, which r²SCAN+rVV10 in our DFT code relaxed, mostly from a learned potential's proposal. Each element's binding energies are tied to one measured line, so the functionals' agreement on their size shows little, and it's their changes between members that test them. The runs have a frozen core, and on our test molecules r²SCAN's 2p shifts of Al, Si, P and S were on average 6 to 7% larger than all-electron PySCF's, by up to 0.6 eV, and some metals' were off by as large a share or more. A small shift whose initial- and final-state parts nearly cancel can be off by a larger one. A member with unlike atoms of an element gives the sort that its note names. Unless the quantity names an element, that atom can be of another element from one member to the next, as the one that binds comes first. Outside metals each face has its own zero, its vacuum level, so a change of binding energy between faces includes that of their potentials, and spectra wouldn't show it as it stands. Members can differ in their site and coverage, and their own records have the known errors."], "members": [{"member": "BH3", "note": "1s of surface O bonded to H and Si, and to B of the species; its sort is unchecked against measurements", "r²SCAN": 1.18, "HSE06": 1.19, "PBEsol": 1.18}, {"member": "BF3", "note": "1s of surface O bonded to H and Si, and to B of the species; its sort is unchecked against measurements", "r²SCAN": 1.47, "HSE06": 1.51, "PBEsol": 1.42}, {"member": "BCl3", "note": "1s of surface O bonded to H and Si, and to B of the species; its sort is unchecked against measurements", "r²SCAN": 1.76, "HSE06": 1.79, "PBEsol": 1.69}], "agreement": {"margin": 0.1, "all methods": {"on_each_member's_sign": {"agree": 3, "disagree": 0}, "on_each_pair's_order": {"agree": 3, "disagree": 0}}, "HSE06 against r²SCAN": {"on_each_member's_sign": {"agree": 3, "disagree": 0}, "on_each_pair's_order": {"agree": 3, "disagree": 0}, "mean_difference": 0.0267, "mean_absolute_difference_as_percent_of_the_mean_size": 1.8, "mean_absolute_difference_in_changes_between_members_as_percent_of_their_mean_size": 5.2}, "PBEsol against r²SCAN": {"on_each_member's_sign": {"agree": 3, "disagree": 0}, "on_each_pair's_order": {"agree": 3, "disagree": 0}, "mean_difference": -0.04, "mean_absolute_difference_as_percent_of_the_mean_size": 2.7, "mean_absolute_difference_in_changes_between_members_as_percent_of_their_mean_size": 12.1}}}]}